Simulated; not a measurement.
{"property": "hyperfine couplings of a paramagnetic defect, as ESR and ENDOR would see them", "host": "zircon, ZrSiO₄", "formula": "ZrSiO4", "defect": "La on a site of Zr next to Y on a site of Zr", "symbol": "La_Zr–Y_Zr", "charge": 1, "spin_S": "3/2", "method": "Every coupling is calculated by DFT, and not measured, in the plane-wave PAW program VASP 6.6.1 (a patched build), with the tensors as in Szász, Hornos, Marsman and Gali (Phys. Rev. B 88, 075202). Each is under its method's name: the screened hybrid HSE06; DD-PBE0, an unscreened hybrid with a share of 1/ε∞ = 0.257 of exact exchange (with ε∞ from r²SCAN in our DFT code); the meta-GGA r²SCAN; or the GGA PBEsol. With less exact exchange a trapped carrier tends to spread further. The cell has 180 sites, on r²SCAN's lattice from our DFT code, with the Γ point alone, a cutoff of 400 eV and the PAW files La_GW, O, Si_GW, Y_sv and Zr_sv_GW. The starting structure and the spin came from an earlier search over sites, shapes and spins, in r²SCAN and HSE06 in our DFT code. HSE06 relaxed it at that spin, aiming at forces under 0.05 eV/Å. Each method was then made self-consistent at that one structure and spin, from HSE06's orbitals. The contact term includes VASP's perturbative term for the core's polarisation at O, which VASP finds with a GGA's potential in every method. It leaves out the frozen core's polarisation at La, Si, Y and Zr. No quadrupole coupling is given for La, as the field gradient there depends too much on the PAW file or on spin–orbit coupling. No zero-field splitting is given, since this method can't give one for spins on heavier atoms or on separate anions. The calculation is scalar-relativistic, with no spin–orbit coupling, and so has no g shift and no orbital term. It has no vibrations either. Nuclear spins, moments and abundances are from EasySpin's table, after Stone (IAEA INDC(NDS)-0658 and 0650).", "lab_check": "For nuclei other than transition-metal guests' own, the method passed its check against 73 measured couplings of 45 centres: HSE06's median error in a coupling's size was 7%, with 65 within 30%. DD-PBE0's was 7%, r²SCAN's 10% and PBEsol's 19%. HSE06's median error in 16 measured quadrupole couplings' sizes was 8%, and 58 of 71 centres had the point group of their source's model. Signs weren't checked, and many of the measured values were read from abstracts or from others' tables. Another 8 measured centres have no finished calculation.", "known_error": "In tests in HSE06 on a few centres, the largest coupling of the atom with the most spin changed by up to 7% in a cell twice as large (5 centres, in SiC, AlN, Si₃N₄ and HfO₂), by up to 3% with a higher cutoff and finer grids (9 centres), and by under 1% when relaxed further (10). In the first two of those tests, weaker couplings changed by up to 11% and 6%. All of those were at the Γ point. For five more centres in smaller cells of InGaZnO₄, In₂O₃ and ZnO, three of them at a mean-value point, the higher cutoff and finer grids changed none by over 4%. In narrower gaps the spin reaches further, and the errors are larger: for Se⁺ in Si, in PBEsol, 512 sites on a mesh changed the nearest Si's coupling by about 20%, and a weaker one by over a factor of two. Each PAW file was tested on a few small radicals or free ions, against all-electron X2C in PySCF in the same functional, with the coupling's operator by our own code. Each isotope below has VASP's error in a for the worst test with s-like spin, and for the worst with pure p or d spin, whose a comes from polarisation alone, where there was such a test. Those errors are percentages of the all-electron HSE06 value, and a positive one lies on the side away from zero. With p or d spin, much of r²SCAN's and PBEsol's difference from HSE06 in a is this error in the core's treatment, so b and the atoms' spins compare the functionals more fairly. The field gradients weren't tested in that way. Quadrupole couplings of B, Zn, Ga, Ge and In may be somewhat off. Searching 61 defects again, with three times the random moves, found a lower state at 7 of their 183 stable charges (4%).", "definitions": "Couplings are for H = S·A·I, with the state's whole spin S, and include the sign of the isotope's magnetic moment. The isotropic part a is the contact term. The axial part b is half of the dipolar principal value of largest size, so an axial tensor has a + 2b along its axis and a − b across it. At g = 2, 28.0 MHz splits a line by 1 mT. Vzz is the electric field gradient's principal value of largest size, and η is |Vxx − Vyy|/|Vzz|. In the methods other than HSE06, b and Vzz are from the principal values whose axes lie nearest to HSE06's. An atom's spin is the net spin, in electrons, of all the space that is nearer to it than to any other atom, so a vacancy's is shared among its neighbours. The parts by angular momentum are those within its PAW sphere, which misses much of a diffuse orbital and can take in some of a neighbour's. Places are in Å from the defect's middle. They and the axes are in the Cartesian frame of the primitive cell below. A small v is a vacancy.", "notes": ["The atom with the most spin lies 4.8 Å from the defect, so the defect's images in the next cells may have helped to set its place.", "A small a of Zr is rough, and wasn't used in finding the point group. The couplings were calculated with VASP's fine grid doubled. "], "structure_in_HSE06": {"in_words": "One La lies on an 8-fold site of Zr, with 8 O at 2.32 to 2.57 Å. One Y lies on an 8-fold site of Zr, with 8 O at 2.17 to 2.69 Å. Those two atoms are 3.71 Å apart.", "atoms_as_element_x_y_z_spin": ["La -1.69 -0.03 -0.77 0.02", "Y 1.69 0.03 0.77 -0.01", "O 3.83 0.03 1.09 0.01", "O 1.62 2.20 0.34 0.00", "O 0.64 0.06 -1.20 0.09", "O 1.55 -2.17 0.35 0.00", "O -0.47 -0.18 1.48 0.53", "O -3.97 0.02 -1.16 0.01", "O -1.68 2.25 -0.36 0.00", "O 1.45 -1.19 2.74 0.34", "O 1.62 1.32 2.75 0.00", "O -1.72 -1.24 -2.88 0.01", "O -1.69 -2.45 -0.44 0.09", "O -1.71 1.31 -2.83 0.01", "O -3.00 0.02 1.30 0.04", "O 3.08 -0.18 -1.52 0.51", "O 4.81 -1.13 -2.68 0.38", "O -1.95 -4.81 0.01 0.58", "O -2.86 -6.54 1.15 0.31"]}, "spin_on_all_atoms_by_element": {"HSE06": {"La": 0.01, "O": 3.08, "Si": -0.04, "Y": -0.01, "Zr": -0.05}, "DD-PBE0": {"La": 0.01, "O": 3.08, "Si": -0.04, "Y": -0.01, "Zr": -0.05}, "r²SCAN": {"La": 0.02, "O": 3.09, "Si": -0.05, "Y": -0.01, "Zr": -0.06}, "PBEsol": {"La": 0.02, "O": 3.06, "Si": -0.03, "Y": 0.0, "Zr": -0.05}}, "isotopes": {"¹³⁹La": {"I": "7/2", "γ/2π_MHz/T": 6.061, "Q_barn": 0.2, "natural_abundance_percent": 99.91, "tests_on_radicals": {"with pure d spin": "none", "with s-like spin": {"all_electron_a_in_HSE06_MHz": 2920, "VASP's_error_percent": {"HSE06": -8, "r²SCAN": -11, "PBEsol": -17}}, "VASP's_error_in_b_in_HSE06_percent": -2}}, "⁸⁹Y": {"I": "1/2", "γ/2π_MHz/T": -2.095, "natural_abundance_percent": 100.0, "tests_on_radicals": {"with pure d spin": "none", "with s-like spin": {"all_electron_a_in_HSE06_MHz": -782, "VASP's_error_percent": {"HSE06": 3, "r²SCAN": 4, "PBEsol": 3}}, "VASP's_error_in_b_in_HSE06_percent": 8}}, "¹⁷O": {"I": "5/2", "γ/2π_MHz/T": -5.774, "Q_barn": -0.0256, "natural_abundance_percent": 0.038, "tests_on_radicals": {"with s-like spin": {"all_electron_a_in_HSE06_MHz": -275, "VASP's_error_percent": {"HSE06": 3, "r²SCAN": 15, "PBEsol": 6}}, "with pure p spin": {"all_electron_a_in_HSE06_MHz": -58.8, "VASP's_error_percent": {"HSE06": 5, "r²SCAN": 69, "PBEsol": 19}}, "VASP's_error_in_b_in_HSE06_percent": 2}}, "²⁹Si": {"I": "1/2", "γ/2π_MHz/T": -8.465, "natural_abundance_percent": 4.6832, "tests_on_radicals": {"with s-like spin": {"all_electron_a_in_HSE06_MHz": -416, "VASP's_error_percent": {"HSE06": 1, "r²SCAN": -5, "PBEsol": 2}}, "with pure p spin": {"all_electron_a_in_HSE06_MHz": -145, "VASP's_error_percent": {"HSE06": 3, "r²SCAN": -15, "PBEsol": 8}}, "VASP's_error_in_b_in_HSE06_percent": -1}}, "⁹¹Zr": {"I": "5/2", "γ/2π_MHz/T": -3.975, "Q_barn": -0.176, "natural_abundance_percent": 11.22, "tests_on_radicals": {"with pure d spin": {"all_electron_a_in_HSE06_MHz": 241, "VASP's_error_percent": {"HSE06": 16, "r²SCAN": 58}}, "with s-like spin": {"all_electron_a_in_HSE06_MHz": -255, "VASP's_error_percent": {"HSE06": -12, "r²SCAN": -9, "PBEsol": -10}}, "VASP's_error_in_b_in_HSE06_percent": 0}}}, "about_the_shells": "No symmetry was imposed on the runs. The approximate point group has those of the crystal's operations that keep the nearby atoms within 0.07 Å (0.2 Å in a flexible network, if its bonds match), and the main spins and their couplings within 15%, in HSE06 or on a mesh if one was run. Spins and tensors are averaged over it, since the supercell and its k-point often have less symmetry than the defect. Where they split like nuclei by more than that, the group found is too low. A shell is the nuclei of one element that lie about as far from the defect's middle and whose principal values match within about 5% of the largest, by symmetry or by chance. Its values are their mean, and its place, neighbours and axis are those of one of them. Only the defect's own atoms, those with the most spin and the most strongly coupled are given, and none that lies nearly as close to the defect's image in the next cell. The values are for one frozen structure, whose spin can be gathered on fewer atoms than ESR finds. A real centre that hops or tunnels between like distortions shows their average, and one on another of the host's sites may differ.", "approximate_point_group": "C1", "shells": [{"nucleus": "¹³⁹La", "count": 1, "role": "the defect's own", "place_Å": "-1.69 -0.03 -0.77", "from_the_nearest_atom_with_the_most_spin_Å": 4.85, "neighbours": "8 O at 2.32 to 2.57 Å", "spin_on_each_atom": {"HSE06": 0.015, "DD-PBE0": 0.015, "r²SCAN": 0.018, "PBEsol": 0.021}, "spin_in_its_sphere_in_HSE06": {"s": 0.002, "p": 0.014, "d": -0.001, "f": 0.002}, "isotropic_a_MHz": {"HSE06": 2.07, "DD-PBE0": 2.49, "r²SCAN": 9.55, "PBEsol": -0.17}, "axial_b_MHz": {"HSE06": 5.79, "DD-PBE0": 5.78, "r²SCAN": 5.8, "PBEsol": 5.74}, "principal_values_in_HSE06_MHz": [13.7, -5.66, -1.78], "axis_of_b_in_HSE06": "0.83 0.00 0.55"}, {"nucleus": "⁸⁹Y", "count": 1, "role": "the defect's own", "place_Å": "1.69 0.03 0.77", "from_the_nearest_atom_with_the_most_spin_Å": 6.1, "neighbours": "8 O at 2.17 to 2.69 Å", "spin_on_each_atom": {"HSE06": -0.009, "DD-PBE0": -0.009, "r²SCAN": -0.007, "PBEsol": -0.004}, "spin_in_its_sphere_in_HSE06": {"s": -0.002, "p": -0.005, "d": -0.012, "f": 0.001}, "isotropic_a_MHz": {"HSE06": 3.48, "DD-PBE0": 3.51, "r²SCAN": 2.85, "PBEsol": 2.07}, "axial_b_MHz": {"HSE06": -0.18, "DD-PBE0": -0.18, "r²SCAN": -0.22, "PBEsol": -0.29}, "principal_values_in_HSE06_MHz": [3.72, 3.6, 3.12], "axis_of_b_in_HSE06": "0.97 -0.12 -0.19"}, {"nucleus": "¹⁷O", "count": 1, "role": "the one with the most spin in HSE06", "place_Å": "-1.95 -4.81 0.01", "neighbours": "1 Si at 1.65 Å and 1 Zr at 2.12 Å", "spin_on_each_atom": {"HSE06": 0.577, "DD-PBE0": 0.583, "r²SCAN": 0.507, "PBEsol": 0.435}, "spin_in_its_sphere_in_HSE06": {"s": 0.011, "p": 0.493}, "isotropic_a_MHz": {"HSE06": -18.7, "DD-PBE0": -18.8, "r²SCAN": -26.2, "PBEsol": -10.2}, "core's_part_of_a_in_HSE06_MHz": 26.5, "axial_b_MHz": {"HSE06": -31.3, "DD-PBE0": -31.7, "r²SCAN": -27.6, "PBEsol": -22.8}, "principal_values_in_HSE06_MHz": [-81.4, 12.7, 12.4], "axis_of_b_in_HSE06": "-0.41 -0.59 0.70", "quadrupole_coupling_eQVzz/h_MHz": {"HSE06": -9.6, "DD-PBE0": -9.75, "r²SCAN": -7.97, "PBEsol": -6.25}, "η_in_HSE06": 0.76}, {"nucleus": "¹⁷O", "count": 1, "place_Å": "3.08 -0.18 -1.52", "from_the_nearest_atom_with_the_most_spin_Å": 7.01, "neighbours": "1 Si at 1.66 Å, 1 Zr at 2.13 Å and 1 Y at 2.69 Å", "spin_on_each_atom": {"HSE06": 0.511, "DD-PBE0": 0.516, "r²SCAN": 0.441, "PBEsol": 0.371}, "spin_in_its_sphere_in_HSE06": {"s": 0.011, "p": 0.436}, "isotropic_a_MHz": {"HSE06": -18.9, "DD-PBE0": -19.0, "r²SCAN": -24.1, "PBEsol": -9.82}, "core's_part_of_a_in_HSE06_MHz": 23.4, "axial_b_MHz": {"HSE06": -27.7, "DD-PBE0": -28.0, "r²SCAN": -23.9, "PBEsol": -19.2}, "principal_values_in_HSE06_MHz": [-74.3, 8.96, 8.61], "axis_of_b_in_HSE06": "-0.59 0.46 0.66", "quadrupole_coupling_eQVzz/h_MHz": {"HSE06": -8.58, "DD-PBE0": -8.71, "r²SCAN": -6.91, "PBEsol": -5.22}, "η_in_HSE06": 0.83}, {"nucleus": "¹⁷O", "count": 1, "place_Å": "-0.47 -0.18 1.48", "from_the_nearest_atom_with_the_most_spin_Å": 5.08, "neighbours": "1 Si at 1.65 Å, 1 Y at 2.28 Å and 1 La at 2.57 Å", "spin_on_each_atom": {"HSE06": 0.533, "DD-PBE0": 0.543, "r²SCAN": 0.414, "PBEsol": 0.33}, "spin_in_its_sphere_in_HSE06": {"s": 0.01, "p": 0.447}, "isotropic_a_MHz": {"HSE06": -17.9, "DD-PBE0": -18.1, "r²SCAN": -20.7, "PBEsol": -8.03}, "core's_part_of_a_in_HSE06_MHz": 23.6, "axial_b_MHz": {"HSE06": -28.0, "DD-PBE0": -28.5, "r²SCAN": -21.2, "PBEsol": -15.0}, "principal_values_in_HSE06_MHz": [-73.8, 10.3, 9.73], "axis_of_b_in_HSE06": "0.51 -0.55 0.66", "quadrupole_coupling_eQVzz/h_MHz": {"HSE06": -9.27, "DD-PBE0": -9.5, "r²SCAN": -6.42, "PBEsol": -4.14}, "η_in_HSE06": 0.63}, {"nucleus": "¹⁷O", "count": 1, "place_Å": "4.81 -1.13 -2.68", "from_the_nearest_atom_with_the_most_spin_Å": 8.16, "neighbours": "1 Si at 1.66 Å and 2 Zr at 2.23 to 2.30 Å", "spin_on_each_atom": {"HSE06": 0.377, "DD-PBE0": 0.377, "r²SCAN": 0.343, "PBEsol": 0.298}, "spin_in_its_sphere_in_HSE06": {"s": 0.009, "p": 0.324}, "isotropic_a_MHz": {"HSE06": -17.9, "DD-PBE0": -17.9, "r²SCAN": -20.9, "PBEsol": -10.0}, "core's_part_of_a_in_HSE06_MHz": 17.6, "axial_b_MHz": {"HSE06": -20.7, "DD-PBE0": -20.8, "r²SCAN": -18.7, "PBEsol": -15.6}, "principal_values_in_HSE06_MHz": [-59.4, 3.14, 2.63], "axis_of_b_in_HSE06": "0.86 -0.31 -0.40", "quadrupole_coupling_eQVzz/h_MHz": {"HSE06": -4.8, "DD-PBE0": -4.84, "r²SCAN": -3.97, "PBEsol": -2.85}, "η_in_HSE06": 0.91}, {"nucleus": "²⁹Si", "count": 1, "place_Å": "-1.77 -3.39 0.84", "from_the_nearest_atom_with_the_most_spin_Å": 1.65, "neighbours": "4 O at 1.60 to 1.65 Å", "spin_on_each_atom": {"HSE06": -0.009, "DD-PBE0": -0.009, "r²SCAN": -0.01, "PBEsol": -0.006}, "spin_in_its_sphere_in_HSE06": {"s": -0.003, "p": -0.007}, "isotropic_a_MHz": {"HSE06": 8.55, "DD-PBE0": 8.6, "r²SCAN": 8.28, "PBEsol": 6.66}, "axial_b_MHz": {"HSE06": -0.36, "DD-PBE0": -0.37, "r²SCAN": -0.27, "PBEsol": -0.26}, "principal_values_in_HSE06_MHz": [9.06, 8.77, 7.83], "axis_of_b_in_HSE06": "0.17 0.91 0.38"}, {"nucleus": "⁹¹Zr", "count": 1, "place_Å": "5.05 0.06 -0.73", "from_the_nearest_atom_with_the_most_spin_Å": 8.56, "neighbours": "8 O at 2.05 to 2.31 Å", "spin_on_each_atom": {"HSE06": -0.014, "DD-PBE0": -0.014, "r²SCAN": -0.012, "PBEsol": -0.009}, "spin_in_its_sphere_in_HSE06": {"s": -0.002, "p": -0.001, "d": -0.01}, "isotropic_a_MHz": {"HSE06": 3.68, "DD-PBE0": 3.65, "r²SCAN": 2.85, "PBEsol": 2.35}, "axial_b_MHz": {"HSE06": 0.2, "DD-PBE0": 0.2, "r²SCAN": 0.19, "PBEsol": 0.17}, "principal_values_in_HSE06_MHz": [4.08, 3.57, 3.4], "axis_of_b_in_HSE06": "0.40 0.45 0.80", "quadrupole_coupling_eQVzz/h_MHz": {"HSE06": -21.3, "DD-PBE0": -21.4, "r²SCAN": -21.5, "PBEsol": -21.8}, "η_in_HSE06": 0.67}], "agreement_between_methods": {"about": "Each is against HSE06. The overlap is 1 − Σ|s − s′|/Σ(|s| + |s′|) over all atoms, and is 1 where their spins are the same. The counts and the mean are over the shells above that have a principal value of 5 MHz or more in HSE06, and the mean is of the changes' sizes, in the principal value whose axis lies nearest to that of HSE06's largest. DD-PBE0 has nearly HSE06's share of exact exchange in this host, so their agreement is little test.", "DD-PBE0": {"overlap_of_the_atoms'_spins": 0.99, "shells_with_the_same_sign_of_a": "6 of 6", "same_strongest_shell": true, "mean_change_in_the_largest_principal_value_percent": 1}, "r²SCAN": {"overlap_of_the_atoms'_spins": 0.89, "shells_with_the_same_sign_of_a": "6 of 6", "same_strongest_shell": true, "mean_change_in_the_largest_principal_value_percent": 13}, "PBEsol": {"overlap_of_the_atoms'_spins": 0.78, "shells_with_the_same_sign_of_a": "5 of 6", "same_strongest_shell": true, "mean_change_in_the_largest_principal_value_percent": 31}}, "host_crystal": {"space_group": "I4_1/amd", "primitive_cell_Å": ["3.3114 3.3114 2.9940", "-3.3114 -3.3114 2.9940", "3.3114 -3.3114 -2.9940"], "supercell_matrix": [[-3, -2, -2], [2, 0, -1], [0, -1, 2]], "nearest_image_Å": 13.8}, "run_times": ["a rough start in PBEsol or PBEsol+U, an HSE06 relaxation, and the couplings in HSE06 and then in the three other methods, in VASP (180 atoms): 17,646 s on 16 vCPUs (AMD EPYC)."]}